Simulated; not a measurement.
{"formula": "ZnIn2SnO6", "space_group": "R3", "property": "lattice thermal conductivity", "of": {"temperature_K": 300}, "method": {"name": "the phonons' Boltzmann equation with three-phonon, four-phonon and isotope scattering, and wave-like tunnelling between branches, on forces from r²SCAN", "program": "The DFT code, phono3py 4.13 and FourPhonon 1.3, with our own scripts for the force constants", "known_error": "In our test of r²SCAN near 300 K on 44 crystals that are bonded in three dimensions, it lay typically 13% above single crystals' measured values and 50% above polycrystals', and one in ten was off by a factor of 2."}, "notes": ["The crystal is taken as perfectly ordered, and any mixing of its elements on one kind of site, as in a solid solution, would usually lower the conductivity, and greatly if their masses differ widely.", "The conductivity is a mean over directions, for the perfect lattice as it is at 0 K, whether or not that survives to this temperature.", "The force constants were fitted to the forces in 142 randomly displaced supercells, with Born charges found by perturbation theory with r²SCAN.", "The strongest bonds set the cubic forces' share, which says little of a loosely held atom.", "The carriers' medians are weighted by the heat that each mode carries, and that of the free path needn't be the product of the other two. These medians follow whichever modes still carry the heat, so more scattering can raise them.", "Branches are counted from the lowest at each wavevector.", "The phonons' mesh has 1,089 wavevectors, and a listed mode's share of the heat is that of all its equivalent wavevectors together. The modes nearest Γ also stand for the longer waves that the mesh misses, so their shares, and those of the lowest frequencies, depend on the mesh.", "Tunnelling between branches is in the conductivity, and is left out of the shares of the heat and of the medians.", "The grains' walls are taken to scatter every phonon. The values by axis within one grain have the bulk crystal's tunnelling.", "An element's sites are numbered in the order in which the structure lists them.", "Wavevectors q are in the reciprocal axes of the conventional cell.", "The values leave out spin–orbit coupling.", "The remaining notes are on the crystal's structure and ground state.", "The gap of an oxide of Zn, Cd, In or tetravalent Sn in r²SCAN is often half the real one."], "structure": {"cell": {"a": 5.398, "c": 14.326}, "sites": [["Zn", "3a", 0, 0, 0], ["In", "3a", 0, 0, 0.2199], ["In", "3a", 0, 0, 0.7235], ["Sn", "3a", 0, 0, 0.5121], ["O", "9b", 0.012, 0.7118, 0.6112], ["O", "9b", 0.0198, 0.3137, 0.1135]], "relaxed_in": "r²SCAN", "starting_structure": "a calculated one from the Alexandria database"}, "values": {"conductivity_W_per_m_K": 7.0, "conductivity_by_axis_W_per_m_K": {"a": 7.1, "b": 7.1, "c": 6.8}, "isotopically_pure_conductivity_W_per_m_K": 7.0, "conductivity_in_100_nm_grains_W_per_m_K": 4.2, "conductivity_by_axis_within_one_100_nm_grain_W_per_m_K": {"a": 4.3, "b": 4.3, "c": 4.0}, "frequency_below_which_heat_is_carried_in_100_nm_grains_cm-1": {"50%": 75, "90%": 183}, "percent_of_heat_by_the_lowest_three_branches_in_100_nm_grains": 73, "lattice_thermal_diffusivity_mm2_per_s": 2.6, "isochoric_heat_capacity_MJ_per_m3_K": 2.71, "heat_carriers": {"median_free_path_nm": 59, "median_speed_km_per_s": 2.9, "median_lifetime_ps": 16, "percent_of_heat_capacity_that_carries_half_the_heat": 0.59}, "frequency_below_which_heat_is_carried_cm-1": {"50%": 57, "90%": 146}, "percent_of_heat_by_frequency_cm-1": {"0 to 25": 11, "25 to 50": 32, "50 to 75": 24, "75 to 100": 16, "100 to 125": 3, "125 to 150": 5, "150 to 175": 3, "175 to 200": 1, "200 to 225": 1, "over 225": 4}, "percent_of_heat_by_branch": {"1": 20, "2": 42, "3": 21, "4": 2, "5": 2, "6": 2, "7 to 30": 10}, "modes_that_carry_the_most_heat": [{"branch": 2, "at": "q = (1/11, 0, 0)", "equivalent_wavevectors": 6, "frequency_cm-1": 21, "speed_km_per_s": 3.2, "lifetime_ps": 150, "percent_of_heat": 7.1}, {"branch": 3, "at": "q = (1/11, 0, 0)", "equivalent_wavevectors": 6, "frequency_cm-1": 42, "speed_km_per_s": 6.3, "lifetime_ps": 36, "percent_of_heat": 6.4}, {"branch": 2, "at": "q = (1/11, 0, 1/3)", "equivalent_wavevectors": 6, "frequency_cm-1": 33, "speed_km_per_s": 3.2, "lifetime_ps": 97, "percent_of_heat": 4.7}, {"branch": 2, "at": "q = (0, 1/11, 1/3)", "equivalent_wavevectors": 6, "frequency_cm-1": 34, "speed_km_per_s": 3.2, "lifetime_ps": 62, "percent_of_heat": 2.9}, {"branch": 3, "at": "q = (0, 0, 1/3)", "equivalent_wavevectors": 2, "frequency_cm-1": 44, "speed_km_per_s": 5.5, "lifetime_ps": 45, "percent_of_heat": 2.9}, {"branch": 1, "at": "q = (0, 1/11, 1/3)", "equivalent_wavevectors": 6, "frequency_cm-1": 32, "speed_km_per_s": 3.2, "lifetime_ps": 52, "percent_of_heat": 2.6}, {"branch": 3, "at": "q = (1/11, 0, 1/3)", "equivalent_wavevectors": 6, "frequency_cm-1": 59, "speed_km_per_s": 5.7, "lifetime_ps": 16, "percent_of_heat": 2.5}, {"branch": 1, "at": "q = (1/11, 0, 0)", "equivalent_wavevectors": 6, "frequency_cm-1": 17, "speed_km_per_s": 2.8, "lifetime_ps": 56, "percent_of_heat": 2.0}], "heat_capacity_weighted_anharmonic_linewidth_percent_of_frequency": 2.1, "cubic_forces_at_classical_thermal_displacements_percent_of_harmonic": 16, "four_phonon_percent_of_heat_carrying_phonons_scattering": 8, "tunnelling_percent_of_conductivity": 4}, "ground_state": {"method": "r²SCAN", "program": "dft", "energy_above_hull_meV_per_atom": 40, "magnetic_order": "none"}, "notes_on_the_results": {"notes": ["The conductivity would be 8% higher without four-phonon scattering, and unchanged in the relaxation-time approximation.", "Our own correction for the longest sound waves, which phono3py's mesh samples poorly, gives 14% of the conductivity.", "Tunnelling isn't calculated again for the mean values without four-phonon scattering, with one isotope of each element and in grains, but is held at 0.30 W/(m K).", "By the fitted force constants, the lowest optical mode at Γ is 113 cm⁻¹, moving the atoms mostly along c, with 50% of its kinetic energy on Zn, 33% on In (17% on In2 and 16% on In1) and 12% on Sn; and the lowest mode of the waves that double the cell, at q = (0, 0, 3/2), is 83 cm⁻¹, moving the atoms mostly perpendicular to c, with 39% of its kinetic energy on In (33% on In1), 36% on Sn and 17% on O.", "A separate calculation of its harmonic spectrum, by frozen waves, found no imaginary mode at its own wavevectors."]}, "run_times": {"this_property": ["Drawing of randomly displaced supercells: 2 s on 4 vCPUs (AMD EPYC).", "r²SCAN single point, 46 runs: from 7 s (50 atoms, 12 k-points) to 31 s (50 atoms, 3×3×3 k-mesh) on 16 vCPUs, summing to 8.6 min.", "r²SCAN single point, 100 runs: from 12 s (40 atoms, 9 k-points) to 30 s (50 atoms, 9 k-points) on 4 vCPUs (AMD EPYC), summing to 33 min.", "r²SCAN DFPT permittivity and Born charges with their ground state (10 atoms, 5×5×5 k-mesh, further k-points of its own for the field's response): 22 s on 16 vCPUs (AMD EPYC).", "phono3py and FourPhonon, phonon Boltzmann transport with three-phonon scattering and randomly sampled four-phonon processes, after a fit of force constants to given forces (10 atoms, 1,089 three-phonon q-points): 5.7 min on 16 vCPUs (Intel Xeon).", "Together these used 6.1 vCPU-hours."]}}